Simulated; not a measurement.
{"formula": "BaCd2SbP", "space_group": "P3m1", "property": "relaxed structure and formation energy", "method": {"name": "r²SCAN+rVV10", "program": "dft"}, "notes": ["A learned potential took the relaxation's first steps, and DFT finished it. No distortion of lower symmetry was looked for, except any that an order of spins or orbitals brings, so the crystal may be unstable against one.", "The values with spin–orbit coupling rest on a further run, with no atom moved. All the others leave it out.", "The hull is built from a list of measured and predicted phases of these elements, in the same method. Most of those were relaxed by a learned potential and then loosely by DFT, which in a few left the potential's cell as it was.", "A label such as Cd1 counts that element's sites, in the structure's order.", "Our list of phases has no other structure of this formula, so none was compared."], "caution": "Some of these results are doubtful; see the notes after them.", "structure": {"cell": {"a": 4.601, "c": 7.83}, "sites": [["Ba", "1a", 0, 0, 0], ["Cd", "1b", "1/3", "2/3", 0.3403], ["Cd", "1c", "2/3", "1/3", 0.5935], ["Sb", "1b", "1/3", "2/3", 0.7167], ["P", "1c", "2/3", "1/3", 0.2437]], "relaxed_in": "r²SCAN+rVV10", "before_relaxation": {"source": "a calculated one from the Open Quantum Materials Database", "space_group": "P3m1", "cell": {"a": 4.656, "c": 7.863}, "sites": [["Ba", "1a", 0, 0, 0], ["Cd", "1b", "1/3", "2/3", 0.337], ["Cd", "1c", "2/3", "1/3", 0.5963], ["Sb", "1b", "1/3", "2/3", 0.718], ["P", "1c", "2/3", "1/3", 0.2452]]}}, "values": {"formation_energy_eV_per_atom": -0.683, "energy_above_hull_meV_per_atom": 35, "cohesive_energy_eV_per_atom": 2.93, "band_gap_eV": 0.0, "states_at_fermi_level_per_eV_per_atom": 0.005, "unenhanced_sommerfeld_coefficient_mJ_per_K2_per_mol_of_atoms": 0.011, "density_g_per_cm3": 5.96, "volume_Å3_per_atom": 28.71, "magnetic_order": "none", "formation_energy_with_spin_orbit_eV_per_atom": -0.683, "band_gap_with_spin_orbit_eV": 0.0, "states_at_fermi_level_with_spin_orbit_per_eV_per_atom": 0.006, "dimensions_of_bonding": 3, "is_polar": true, "nearest_neighbours_Å": {"Cd–P": 2.74, "Cd–Sb": 2.83, "Ba–P": 3.27}, "neighbours": {"Ba": "3 P at 3.27 Å and 3 Sb at 3.46 Å", "Cd1": "3 P at 2.76 Å, 1 Sb at 2.95 Å and 3 Cd at 3.31 Å", "Cd2": "1 P at 2.74 Å, 3 Sb at 2.83 Å and 3 Cd at 3.31 Å", "Sb": "4 Cd (3 at 2.83 and 1 at 2.95 Å) and 3 Ba at 3.46 Å", "P": "4 Cd (1 at 2.74 and 3 at 2.76 Å) and 3 Ba at 3.27 Å"}, "shortest_distances_of_other_pairs_Å": {"Ba–Cd": 3.76}, "lowest_mixture_of_other_formulas": [{"formula": "BaCd2P2", "space_group": "P-3m1", "share_of_atoms": 0.5, "formation_energy_eV_per_atom": -0.755, "structure_is_from": "the Materials Project"}, {"formula": "BaCd2Sb2", "space_group": "P-3m1", "share_of_atoms": 0.5, "formation_energy_eV_per_atom": -0.682, "structure_is_from": "the Materials Project"}], "energy_above_that_mixture_meV_per_atom": 35}, "notes_on_the_results": {"notes": ["The states at the Fermi level are averaged over about 0.1 eV. The mesh of k-points doesn't resolve so few, so they and the Sommerfeld coefficient are only rough.", "Through its 3 P, Ba shares edges with 3 Cd, and corners with 6 Ba (Ba–P–Ba 89°) and 6 Cd. Through its 3 P, Cd1 shares edges with 3 Ba, and corners with 3 Ba and 9 Cd (Cd–P–Cd 74 to 113°). Through its 1 P, Cd2 shares corners with 3 Ba and 3 Cd (Cd–P–Cd 74°). That count leaves out Sb.", "The formation energy is relative to bcc Ba, hcp Cd, rhombohedral Sb and black P (measured enthalpies usually start from red P or else from white P, which lies higher).", "No lower state came from starting with parallel spins.", "Any gap is under 0.05 eV, as the valence and conduction bands touch or nearly do.", "With spin–orbit coupling it has no gap, as the valence and conduction bands touch.", "Its bands, in r²SCAN+rVV10, touch or overlap only slightly, and that functional can close a real gap."], "on_the_method": {"known_error": "On compounds with a large volume per atom in our tests, it missed measured formation enthalpies by 0.06 eV per atom and volumes by 1.7% on average. Its competing phases and elements may have used any of our builds. Put on one zero, their energies agreed within 0.13 meV per atom in nine of ten, but about one magnetic run in fifty ended in another state."}}, "run_times": {"relaxation_and_ground_state": ["The learned potential PET-MAD, first guess at the structure, which DFT may not use (5 atoms): 9 s on 4 vCPUs (AMD EPYC).", "r²SCAN+rVV10 single point, 5 runs (5 atoms): from 10 s (288 k-points, light settings) to 28 s (847 k-points) on 4 vCPUs (Intel Xeon), summing to 97 s.", "r²SCAN+rVV10 relaxation (5 atoms, 320 k-points, 5 steps): 12 s on 16 vCPUs (Intel Xeon).", "r²SCAN+rVV10 single point with band energies, 2 runs (5 atoms, 375 k-points): 15 s (bands at 207 k-points) and 25 s (bands at 627 k-points) on 16 vCPUs (Intel Xeon).", "r²SCAN+rVV10 single point with band energies (5 atoms, 375 k-points, bands at 4 k-points): 19 s on 4 vCPUs (Intel Xeon).", "r²SCAN+rVV10 single point with density of states (5 atoms, 196 k-points, 1,568-point k-mesh for the density of states): 44 s on 4 vCPUs (Intel Xeon).", "r²SCAN+rVV10+SOC single point with density of states (5 atoms, 196 k-points, 1,568-point k-mesh for the density of states): 62 s on 16 vCPUs (Intel Xeon).", "r²SCAN+rVV10+SOC single point with band energies, 2 runs (5 atoms, 196 k-points): 10 s (with a search for the band edges over many further k-points) and 11 s (bands at 9 k-points) on 16 vCPUs (Intel Xeon).", "Together these used 47 vCPU-minutes."]}}